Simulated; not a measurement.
{"formula": "HgCdTe2", "space_group": "P-4m2", "property": "barrier to an ion's migration", "of": {"ion": "Cd", "charge": 2, "mechanism": "vacancy", "path": "the easiest"}, "method": {"name": "HSE06 in a supercell, on paths from nudged elastic bands in the learned potential PET-MAD", "program": "The DFT code, with UPET 0.3.1 and ASE 3.30 for the paths", "known_error": "In our tests on 21 barriers of charged defects in insulators, nearly all of them vacancies, HSE06 missed the measured one by 0.16 eV on average and was too low in 17, where r²SCAN missed by 0.13 eV."}, "notes": ["The barrier is the least energy, above the lowest form of one isolated vacancy, at which the hops that were found join into an endless path. The energy to make the vacancy, its binding to other defects, and zero-point motion are left out.", "The potential's own values and the size corrections come from structures that the learned potential PET-MAD relaxed and DFT didn't. The potential was trained on r²SCAN, and has no notion of charge.", "Each energy has its own size correction, for the strain between the defect and its periodic copies, which the potential finds in a cell of 320 atoms. By a sum over point charges, the charge's interaction with its copies makes the barrier too high by about 0.5 eV divided by the static permittivity, which wasn't calculated.", "HSE06 samples the supercell's whole zone with a mesh of 4 k-points.", "The search follows a limited number of forms and hops, and can miss a lower path.", "Fixed settings of the search for hops, unless a run says otherwise: BFGS relaxes the defect's forms to 0.015 eV/Å or for 150 steps, whichever comes first. A band starts with 5 to 9 images between its ends, and has springs of 1 eV/Å² and the improved tangent. FIRE moves it to 0.3 eV/Å or for 25 steps, and then, with its top image climbing and looser limits for the others, to 0.04 eV/Å or for 80 steps. A band that passes a resting place is split there. A top image that hasn't settled is then moved on its own, by BFGS. A hop is given up if its ends relax to other places, if over 0.12 eV/Å is left on its top image, or if an atom jumps over 2.2 Å between images. In a larger cell BFGS relaxes each form and saddle to 0.01 eV/Å or for 110 steps, with a saddle kept from moving along its band. Any band still running 120 minutes into the search is stopped, and so is any relaxation at 180 minutes.", "Fixed settings of DFT's correction of a hop: it takes up to 10 quasi-Newton steps, which start from the potential's force constants and move no atom over 0.2 Å. They end once the next is predicted to change the energy by under 0.02 eV, or 0.06 after the last that is allowed, and that change is added. A saddle whose first forces reach 0.15 eV/Å (rms) is also tested by a step off it, if any step is left. HSE06 takes its own such steps after the semilocal functional's, from that one's geometry and force constants wherever it has settled the cell.", "The values leave out spin–orbit coupling.", "The remaining notes are on the crystal's structure and ground state.", "The ground state's two gaps alone don't show whether spin–orbit coupling has inverted the bands.", "With spin–orbit coupling a gap in r²SCAN+rVV10 is usually too narrow, unless the bands are inverted, so it needn't be nearer the real one than the gap without."], "caution": "Some of these results are doubtful; see the notes after them.", "values": {"barrier_eV": 1.13, "path_crosses_the_crystal": "in the ab plane", "hops_calculated_in_DFT": [{"between": "two Cd sites", "length_Å": 4.61, "direction": "along a", "saddle_above_the_lowest_form_eV": 1.13}, {"between": "two Cd sites", "length_Å": 9.22, "direction": "along ⟨111⟩", "saddle_above_the_lowest_form_eV": 1.39}], "neighbours_of_the_moving_ion": {"at_the_limiting_saddle": "3 Te at 2.74 to 3.00 Å, 2 more Te at 3.34 Å and 2 Hg at 3.63 Å", "nearest_other_atom_there": "Te at 4.10 Å", "nearest_Te_there_had_they_not_moved": "2.40 to 3.17 Å", "nearest_Te_when_it_is_on_its_lattice_site": "4 at 2.82 Å"}, "size_correction_in_the_barrier_eV": -0.02, "by_the_learned_potential_alone": {"barrier_eV": 1.08, "energies_along_the_limiting_hop_without_size_correction_eV": [0.0, 0.14, 0.52, 0.96, 1.1, 1.05, 0.93, 0.68, 0.36, 0.11, 0.0], "limiting_hop_bows_by_Å": 0.8}}, "structure": {"cell": {"a": 4.615, "c": 6.511}, "sites": [["Hg", "1a", 0, 0, 0], ["Cd", "1c", 0.5, 0.5, 0.5], ["Te", "2g", 0, 0.5, 0.2511]], "relaxed_in": "r²SCAN+rVV10", "starting_structure": "an ordered model of a disordered alloy, made by putting other elements into a structure from the Materials Project or the Crystallography Open Database and relaxing it with the learned potential PET-OMat"}, "ground_state": {"method": "r²SCAN+rVV10", "program": "dft", "energy_above_hull_meV_per_atom": 5, "magnetic_order": "none"}, "notes_on_the_results": {"notes": ["The supercell has 64 atoms and repeats every 13.1 Å, with the crystal's lattice held. The vacancy is made by removing Cd²⁺, against a uniform background charge, so no polaron goes with it. The lattice is r²SCAN+rVV10's, and HSE06's own could give another barrier. Nothing is added to HSE06 for the dispersion forces that the ground state's method has. The potential has no notion of charge, so its own energies may be those of another charge.", "For the vacancy, DFT's energy is that of a structure which the potential relaxed and DFT didn't, since DFT's forces on it were already small.", "For comparison, r²SCAN+rVV10 by the DFT code puts the limiting saddle 0.99 eV above the same form of the vacancy, with the same correction for the cell's size, where HSE06 has 1.13. The semilocal functional's forces were already small for the vacancy, which it left as the potential had relaxed it.", "On the vacancy as the potential had relaxed it, HSE06 found forces of 0.04 eV/Å (rms), so small that the gain from relaxing was only estimated. On the saddle as r²SCAN+rVV10 had relaxed it, HSE06 found forces of 0.05 eV/Å (rms), and took 1 step, which moved atoms by up to 0.08 Å.", "HSE06's barrier was sought only for the easiest path. In the semilocal functional, the easiest path takes 0.99 eV, and joining hops into one network in all three directions takes 1.08 eV, by a calculation that rests partly on structures which only the potential relaxed. The 1.08 eV is by Cd's own sites alone, and a path by way of Hg's is probably lower.", "To the potential this lattice is squeezed, with a mean pressure of 0.8 GPa, which can shift its own values.", "In the supercell the potential has 1.10 eV for the saddle that limits its own easiest path, and on the same structures, with no atom moved, a second potential, PET-OMat, has 1.00 eV.", "The remaining notes are on the crystal's structure and ground state.", "In r²SCAN+rVV10, a gap as narrow as this crystal's is often half the real one, or less."]}, "run_times": {"this_property": ["HSE06 single point (4 atoms, 64 k-points): 11 s on 16 vCPUs (AMD EPYC).", "HSE06 single point, 5 runs (63 atoms, 4 k-points, charged cell): 1.9 to 2.2 min each on 32 vCPUs, summing to 10 min.", "r²SCAN+rVV10 single point (4 atoms, 64 k-points): 5 s on 4 vCPUs (AMD EPYC).", "r²SCAN+rVV10 single point, 5 runs (63 atoms, 4 k-points, charged cell): 24 to 35 s each on 16 vCPUs (AMD EPYC), summing to 2.5 min.", "The learned potential PET-MAD, relaxations and nudged elastic bands for a vacancy's hops (63 atoms, at least 5 paths, minima and saddles relaxed again with 319 atoms): 3.9 min on 16 vCPUs (AMD EPYC).", "The learned potential PET-MAD, finite-difference Hessian to precondition DFT's steps, 3 runs (63 atoms): 34 to 41 s each on 4 vCPUs (AMD EPYC), summing to 1.9 min.", "Together these used 7.4 vCPU-hours."]}}